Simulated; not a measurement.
{"formula": "Zr3Mn2Fe", "space_group": "P4/mmm", "property": "Bader charges", "method": {"name": "r²SCAN, with Bader's analysis of the density", "program": "our DFT code", "known_error": "In our tests on over 100 crystals, our DFT code's and VASP's mean charges of an element differed by 0.01 e in the median, and by about 0.3 e at most, in perchlorates, where our DFT code's match a calculation with all the electrons."}, "notes": ["Sites are numbered by element in the order of the structure's list, and are given only where an element's atoms differ by 0.05 e or more.", "A Bader charge is not an oxidation state: in a salt it's usually smaller, and in an alloy it also counts how the atoms share the space.", "Our own script averages the atoms' charges, and gives any maximum of the density on a bond between two like atoms of a non-metal or metalloid to those atoms.", "Electrons between the atoms, as in an electride, count as an atom's unless the density has a maximum there.", "The remaining notes are on the crystal's structure and ground state.", "r²SCAN puts the magnetic metals Cr, Fe and Co too low in energy beside many of their compounds, so one that has been made can seem unstable, most of all where that element is among its competing phases.", "r²SCAN can give a metal moments that are too large, or that the real one lacks, and can choose the wrong order.", "r²SCAN's large moments on Mn made several metals' volumes over 5% too large in our tests."], "values": {"mean_charges_e": {"Zr": 1.02, "Mn": -0.88, "Fe": -1.3}, "charges_of_unlike_sites_e": {"Zr1": 0.91, "Zr2": 1.07}, "mean_basin_volumes_Å3": {"Zr": 16.5, "Mn": 20.3, "Fe": 18.8}}, "structure": {"cell": {"a": 3.233, "c": 10.427}, "sites": [["Zr", "1a", 0, 0, 0], ["Zr", "2g", 0, 0, 0.3494], ["Mn", "2h", 0.5, 0.5, 0.1759], ["Fe", "1d", 0.5, 0.5, 0.5]], "relaxed_in": "r²SCAN", "starting_structure": "a guess, made by putting other elements into a known structure and scaling its cell"}, "ground_state": {"method": "r²SCAN", "program": "our DFT code", "energy_above_hull_meV_per_atom": 119, "magnetic_order": "ferrimagnetic"}, "run_times": {"this_property": ["Our DFT code, r²SCAN single point with Bader charges (6 atoms, 968 k-points, spin-polarised): 74 s on 4 vCPUs (AMD EPYC)."]}}